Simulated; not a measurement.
{"formula": "Y3Co11B4", "space_group": "P6/mmm", "property": "surface energy and work function", "of": {"face": "(0 0 0 1)", "terminations": ["3 Co, with YB2 at 1.45 Å, 3 Co at 2.90 Å and YB2 at 4.36 Å beneath it as cut", "YCo2, with 3 Co at 1.93 Å beneath it as cut"]}, "method": {"name": "r²SCAN on a slab", "program": "dft", "known_error": "In our r²SCAN tests on four faces of Fe and Ni, work functions were 0.25 to 1.0 eV too low, and Fe's mean surface energy matched measurement; other magnets' are untested."}, "notes": ["The slab was started in the crystal's magnetic order, and no other was tried at the face.", "The surface stress is rough: in our test on one face of a metal, it went from 0.8 to 1.9 N/m with the mesh and the thickness.", "The moments are sizes, for each element's outermost atoms, however deep those lie. Each is within a sphere whose radius is about 0.4 of its atom's shortest bond, so a change in that bond at the face changes the value by that alone.", "The cut breaks 27.3 Co–Co (2.42 Å), 27.3 Y–Co (3.17 Å) and 4.6 Y–Y (3.33 Å) bonds per nm², for the two new faces together.", "The slab's two sides differ, so its energy and stress are their means, and any pair of numbers is in the order of the terminations.", "The slab is bare and stoichiometric. A learned potential (PET-OMat) chose its cut and starting positions, from which r²SCAN relaxed it, with its middle held. A reconstruction may have been missed, and no other thickness was tried.", "The remaining notes are on the crystal's structure and ground state.", "r²SCAN puts the magnetic metals Cr, Fe and Co too low in energy beside many of their compounds, so one that has been made can seem unstable, most of all where that element is among its competing phases.", "r²SCAN can give a metal moments that are too large, or that the real one lacks, and can choose the wrong order."], "caution": "Some of these results are doubtful; see the notes after them.", "values": {"mean_surface_energy_J_per_m2": 2.14, "work_function_eV": [4.56, 3.86], "mean_tensile_surface_stress_averaged_over_directions_N_per_m": 0.3, "outer_atoms_move_out_from_slab_middle_A": [{"Co": -0.08}, {"Y": 0.01, "Co": -0.08}], "moment_within_spheres_of_topmost_atoms_μB": [{"Co": 1.38}, {"Co": 1.97}], "their_moment_within_spheres_in_the_crystal_μB": [{"Co": 1.36}, {"Co": 1.96}]}, "structure": {"cell": {"a": 5.035, "c": 9.671}, "sites": [["Y", "1a", 0, 0, 0], ["Y", "2e", 0, 0, 0.3443], ["Co", "2c", "1/3", "2/3", 0], ["Co", "3g", 0.5, 0, 0.5], ["Co", "6i", 0.5, 0, 0.1996], ["B", "4h", "1/3", "2/3", 0.352]], "relaxed_in": "r²SCAN", "starting_structure": "a calculated one from the Open Quantum Materials Database", "slab": {"atoms": 36, "thickness_A": 19.3, "surface_cell": {"a": 5.03, "b": 5.03, "gamma": 120.0}}}, "ground_state": {"method": "r²SCAN", "program": "dft", "energy_above_hull_meV_per_atom": 46, "magnetic_order": "ferromagnetic", "kind_of_order_is_decided_in_this_method": false}, "notes_on_the_results": {"notes": ["Those differ slightly, which adds to the error of any difference between the runs, and can by itself fail a check.", "The remaining notes are on the crystal's structure and ground state.", "The magnetic order is undecided, since the lowest states are too close to rank with confidence."]}, "run_times": {"this_property": ["The learned potential PET-OMat, first guess at the structure, which DFT may not use (18 atoms): 11 s on 4 vCPUs (AMD EPYC).", "The learned potential PET-OMat, screening and relaxations of candidate slabs, 4 runs: from 74 s (at most 96 atoms, 1 face) to 4.3 min (at most 96 atoms, 9 faces) on 16 vCPUs (AMD EPYC), summing to 9.1 min.", "r²SCAN relaxation in a fixed cell (36 atoms, 64 k-points, spin-polarised, cell with vacuum, 5 steps): 6.5 min on 16 vCPUs (AMD EPYC).", "r²SCAN single point, 2 runs (spin-polarised): 55 s (18 atoms, 847 k-points) and 5.7 min (36 atoms, 121 k-points, cell with vacuum) on 16 vCPUs (AMD EPYC).", "r²SCAN relaxation in a fixed cell, 3 runs (54 atoms, 32 k-points, spin-polarised, cell with vacuum): from 4.0 min (5 steps) to 13 min (8 steps) on 16 vCPUs (AMD EPYC), summing to 30 min.", "r²SCAN single point, 5 runs (spin-polarised): from 2.3 min (18 atoms, 990 k-points) to 8.0 min (54 atoms, 55 k-points, cell with vacuum) on 16 vCPUs (AMD EPYC), summing to 26 min.", "Together these used 21 vCPU-hours.", "These runs were for 4 cuts of its faces together."]}}